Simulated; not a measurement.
{"formula": "Y2PtZn3", "space_group": "Pmm2", "property": "electric field gradients and quadrupole couplings", "method": {"name": "r²SCAN", "program": "dft", "known_error": "These runs use's own PAW data, which differ from the ground state's."}, "notes": ["The gradients are for atoms at rest. Vzz is the tensor's principal value of largest size. A coupling is the size of eQVzz/h, for the isotope's tabulated quadrupole moment Q (Stone, IAEA, INDC(NDS)-0833, 2021). A site's number counts its element's sites in the structure's order.", "Spin–orbit coupling is left out, which can move the gradients at and beside Pt. In our tests it moved some heavy elements' by next to nothing, and Bi's in Bi₂Se₃ by over half.", "We haven't compared a gradient at Pt with measurement, so the known error doesn't cover it."], "caution": "Some of these results are doubtful; see the notes after them.", "structure": {"cell": {"a": 3.6, "b": 4.385, "c": 7.596}, "sites": [["Y", "1a", 0, 0, 0], ["Y", "1b", 0, 0.5, 0.4652], ["Pt", "1c", 0.5, 0, 0.3171], ["Zn", "1c", 0.5, 0, 0.657], ["Zn", "1d", 0.5, 0.5, 0.1393], ["Zn", "1d", 0.5, 0.5, 0.8111]], "relaxed_in": "r²SCAN", "starting_structure": "a calculated one from the Alexandria database"}, "values": {"sites": {"Y1": {"Vzz_1e21_V_per_m2": -3.77, "asymmetry": 0.79}, "Y2": {"Vzz_1e21_V_per_m2": 4.08, "asymmetry": 0.98}, "Pt": {"Vzz_1e21_V_per_m2": 34.8, "asymmetry": 0.22, "Vzz_axis": "along a"}, "Zn1": {"Vzz_1e21_V_per_m2": 9.61, "asymmetry": 0.14, "isotope": "67Zn", "quadrupole_coupling_size_MHz": 28.4, "highest_NQR_line_MHz": 8.47}, "Zn2": {"Vzz_1e21_V_per_m2": 8.9, "asymmetry": 0.22, "isotope": "67Zn", "quadrupole_coupling_size_MHz": 26.3, "highest_NQR_line_MHz": 7.81}, "Zn3": {"Vzz_1e21_V_per_m2": 7.73, "asymmetry": 0.28, "isotope": "67Zn", "quadrupole_coupling_size_MHz": 22.8, "highest_NQR_line_MHz": 6.74}}}, "ground_state": {"method": "r²SCAN", "program": "dft", "energy_above_hull_meV_per_atom": 36, "magnetic_order": "none"}, "notes_on_the_results": {"notes": ["By Löwdin's projections in the DFT code, Pt's d orbitals hold 9.14 electrons, and dxy + dx²−y² − (dxz + dyz)/2 − dz² is −0.03, with z along the axis of Vzz. These counts move charge from anions to cations, so they compare only between sites with like neighbours, and to about 0.03 electron. A positive imbalance makes Vzz more positive, but uneven p orbitals, which aren't counted, often outweigh it.", "The gradient at Pt is what is left of large parts that cancel.", "At Y1, Y2, Zn1, Zn2 and Zn3, a coarser mesh of k-points may change the gradient by up to a quarter, or by 0.04 × 10²¹ V/m² where it is small.", "Where the asymmetry is near 1, Vzz's sign and axis say little."]}, "run_times": {"this_property": ["r²SCAN single point with electric field gradients (6 atoms, 3,264 k-points): 2.0 min on 4 vCPUs (Intel Xeon).", "r²SCAN single point with electric field gradients on a coarser k-mesh as a check (6 atoms, 1,560 k-points): 79 s on 4 vCPUs (Intel Xeon).", "r²SCAN single point (6 atoms, 770 k-points): 43 s on 4 vCPUs (AMD EPYC).", "Together these used 16 vCPU-minutes."]}}